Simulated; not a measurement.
{"formula": "Ca3TeO6", "space_group": "P2_1/c", "property": "point defect", "of": {"defect": "interstitial O"}, "method": {"name": "HSE06 supercell at one k-point, with the atoms held where r²SCAN left them after a search in PBEsol, and corrected for its size", "program": "VASP 6.6.1, with our DFT code for the band gap and the permittivities, and pydefect 0.10.1 for the correction", "known_error": "This sort of defect wasn't checked systematically, but donors' levels deeper than 0.1 eV were 0.3 eV from measured ones on average, and anion vacancies' 0.5 eV."}, "notes": ["Charges from +2 to −2 were calculated, in a supercell of 80 atoms whose images lie 11.1 Å apart. There, at one mean-value k-point, away from Γ, VASP relaxed 16 defect structures with PBEsol, and then, with r²SCAN, the best at each charge that the defect held. A relaxation stops, often at its first step in the second functional, once it is predicted to gain under 4 meV more in the first or 8 meV in the second, and that gain is counted. One that runs out of steps may have up to 50 meV left. The size correction (after Kumagai and Oba) uses a static permittivity of 11.5 to 17.8 by axis.", "VASP then ran HSE06 on six of the defect's structures and on the perfect cell, with the atoms held. Those are the states that were stable in r²SCAN or might become so, and the hybrid hasn't tested any other charge. The valence-band top is the perfect cell's highest level, moved by r²SCAN's step from its k-point to the true top, and the gap of 5.5 eV is HSE06's by our DFT code. These values leave out spin–orbit coupling, which hardly changes the ground state's gap.", "Only its likeliest places were calculated, so a lower one may have been missed. Only the nearest neighbours are listed, so longer bonds may be left out.", "The remaining notes are on the crystal's structure and ground state.", "The gap in r²SCAN is typically 20 to 30% too narrow, by our tests."], "caution": "Some of these results are doubtful; see the notes after them.", "values": {"host_band_gap_eV": 5.45, "stable_charges": [2, 0, -2], "further_charges_may_be_stable": true, "transition_levels": [{"charges": "+2/0", "above_valence_band_eV": 0.7, "below_conduction_band_eV": 4.75}, {"charges": "0/-2", "above_valence_band_eV": 3.64, "below_conduction_band_eV": 1.81}]}, "structure": {"cell": {"a": 5.566, "b": 5.812, "c": 9.742, "beta": 124.55}, "sites": [["Ca", "2a", 0, 0, 0], ["Ca", "4e", 0.2288, 0.0549, 0.745], ["Te", "2d", 0.5, 0, 0.5], ["O", "4e", 0.1689, 0.1784, 0.4505], ["O", "4e", 0.26, 0.7258, 0.43], ["O", "4e", 0.3885, 0.0542, 0.2752]], "relaxed_in": "r²SCAN", "starting_structure": "a calculated one from the Materials Project"}, "ground_state": {"method": "r²SCAN", "program": "our DFT code", "energy_above_hull_meV_per_atom": 0, "magnetic_order": "none"}, "notes_on_the_results": {"notes": ["As the Fermi level rises through the gap, the defect's charge goes from +2 to 0, then −2. (+2/0) lies 0.70 eV above the valence-band top and 4.75 eV below the conduction-band bottom. It takes more than one electron at once, but there the charge +1 lies 0.01 eV higher, so near that a negative U isn't shown. (0/−2) lies 3.64 eV above the valence-band top and 1.81 eV below the conduction-band bottom. It takes more than one electron at once (negative U), and there the charge −1 lies 0.57 eV higher.", "Counting from the valence-band top, the study from r²SCAN's energies, in the same gap, has (+2/+1) at 0.33 eV; (+1/0) at 1.02 eV; (0/−2) at 3.52 eV.", "At a charge of −2, it has 1 Te at 2.04 Å, 3 Ca at 2.20 to 2.28 Å and 2 O at 2.36 to 2.39 Å, and one O atom has moved 1.2 Å away from it. At a charge of 0, it has 1 O at 1.49 Å. At a charge of +2, it has 2 O at 1.46 to 1.50 Å.", "At a charge of +1, HSE06 leaves a force of 2.1 eV/Å, net of any in the perfect cell, on an atom of a localised state that misses being stable by 0.01 eV, so that state might gain up to some tenths of an eV by relaxing.", "In the study in r²SCAN, the last hole at a charge of +2 is bound hardly more deeply, if at all, than one that traps itself in the perfect crystal, which gains 0.73 eV with its self-interaction avoided. So it may belong or pass to the host, and that charge may not be stable. HSE06 often makes so wide a gap too narrow, by a few tenths of an eV or, in the widest, by over 2 eV, so levels may lie further from one edge or both than is given, and one just inside the true gap may be missed.", "Another form of this crystal is 2 meV per atom lower, so this one may be unstable to a distortion that this supercell can't hold."]}, "run_times": {"this_property": ["Our DFT code, r²SCAN single point (20 atoms, 36 k-points): 16 s on 4 vCPUs (AMD EPYC).", "Our DFT code, HSE06 single point with band energies (20 atoms, 24 k-points, bands at 5 k-points): 96 s on 16 vCPUs (AMD EPYC).", "Our DFT code, r²SCAN single point with band energies (20 atoms, 72 k-points, bands at 4 k-points): 18 s on 4 vCPUs (AMD EPYC).", "Our DFT code, r²SCAN DFPT Γ-point phonons, permittivity and Born charges with their ground state (20 atoms, 36 k-points, further k-points of its own for the field's response): 42 s on 16 vCPUs (AMD EPYC).", "pydefect, finite-size charge corrections, 27 runs: 2 to 5 s each on 4 vCPUs, summing to 69 s.", "Its runs, timed or not, include those on the perfect crystal, and the semilocal search for the defect's structures."]}}